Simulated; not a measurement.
{"material": "amorphous Sb₃₄Te₃₉Se₂₇", "family": "infrared chalcogenide glasses", "design": {"base": "Sb", "second": "Se", "second_percent": 27, "third": "Te", "third_percent": 39, "fourth": null, "fourth_percent": 0}, "nominal_atomic_percent": {"Sb": 34.0, "Se": 27.0, "Te": 39.0}, "method": "One cell of this glass, which learned potentials quenched from the melt and DFT then relaxed. One cell's values scatter about the glass's. The melts were cooled under a load, which was chosen to bring six trial glasses near their measured densities. So fast a quench leaves more disorder than a real glass has, and the composition may really crystallise or unmix. VASP then calculated the cells in r²SCAN+rVV10 at one k-point, without spin. A cell counts as relaxed if no force is over 0.15 eV/Å. A learned potential proposes how the ions follow a strain or a field, and directions in which it slides are pinned. That can leave one cell's modulus a fifth too high. The moduli are Voigt's averages, an upper bound. Neighbours are counted within 0.4 Å of the sum of their covalent radii but not across four-membered rings, and their means are over the atoms. The mean bond length averages each kind of bond's median. The formation energy is from the elements' crystals and molecules, whose runs had their own cutoff and k-meshes, with no correction. The electrons' responses are plain r²SCAN's. The spectrum is of independent electrons on a finer mesh, with the empty bands raised by HSE06's shift. Tauc's line is fitted where α is 100,000 to 400,000 per cm. The index is at 1550 nm, from that spectrum alone. The index leaves out the defects' absorption, below the Tauc gap or under 0.25 eV in r²SCAN. A nearly gapless cell's index can be a fifth from the others'.", "check_against_measurements": {"summary": "Against measurements on chalcogenide films and glasses, this method's mean error, and its root-mean-square error in a change, were: density 3% low and 4% (32 cases, and 1 with no value); Young's modulus 14% low and 20% (32 cases); index 7% high and 11% (18 cases); dielectric constant κ 4% high and 24% (8 cases, and 2 with no value); Tauc gap 22% low and 29% (27 cases). Over amorphous materials of all sorts, they were 1% high and 2% for 50 bond lengths, and 1% high and 13% for 53 coordination numbers. Between like materials the Tauc gap did no better than predicting no change. There were too few cases to judge dielectric constant κ. No formation energy or thermal conductivity was compared.", "properties": {"density": {"bar": "met", "least_change_taken_as_resolved": "10%"}, "Young's modulus": {"bar": "missed, with an error in a change of 20%, against a bar of 13% and 44% for predicting no change", "least_change_taken_as_resolved": "22%"}, "refractive index": {"bar": "missed, with an error in a change of 11%, against a bar of 3.5% and 22% for predicting no change", "least_change_taken_as_resolved": "13%"}, "mean bond length": {"bar": "missed, with an error in a change of 2.7% among films, against a bar of 2% and 22% for predicting no change", "least_change_taken_as_resolved": "4%"}, "mean coordination number": {"bar": "missed, with an error in a change of 13% (15% among films), against a bar of 10% and 69% for predicting no change", "least_change_taken_as_resolved": "17%"}}, "failed": {"Tauc gap, between like materials": "an error in a change of 29%, against a bar of 9% and 24% for predicting no change"}}, "atoms_in_the_cell": {"Sb": 34, "Se": 27, "Te": 39}, "density_g_per_cm3": 5.598, "youngs_modulus_gpa": 18.011, "mean_coordination": 2.62, "mean_bond_length_angstrom": 2.778, "formation_energy_ev_per_atom": -0.071, "refractive_index": 4.414, "tauc_gap_ev": 0.743, "bulk_modulus_gpa": 17.79, "shear_modulus_gpa": 6.765, "hse06_gap_between_levels_at_gamma_ev": 0.305, "failures": ["It gave no response to a field. Its gap in r²SCAN is under 0.25 eV, which is too narrow for a finite field."], "structure_from_the_learned_potential": {"cubic_cell_side_angstrom": 14.757, "positions_angstrom": {"Sb": [[2.159, 4.153, 9.372], [7.338, 1.106, 6.996], [6.354, 13.128, 10.33], [6.579, 10.114, 12.752], [11.543, 11.021, 9.166], [1.259, 14.009, 4.51], [1.559, 2.402, 2.338], [7.486, 3.806, 0.09], [8.886, 13.513, 4.351], [4.203, 0.966, 9.471], [13.614, 6.17, 7.956], [1.401, 12.872, 0.415], [8.727, 5.724, 10.657], [9.172, 9.906, 1.023], [12.184, 14.406, 10.687], [0.879, 8.579, 13.814], [11.711, 7.565, 12.042], [3.633, 10.216, 5.059], [12.296, 12.286, 2.962], [12.648, 14.222, 6.473], [0.789, 6.673, 2.597], [10.708, 7.708, 4.894], [4.748, 1.672, 13.675], [7.149, 9.491, 3.87], [11.496, 1.058, 0.555], [8.591, 3.649, 4.456], [5.666, 4.458, 6.632], [3.885, 7.627, 10.987], [4.321, 6.342, 0.102], [12.462, 11.418, 13.241], [5.362, 12.655, 1.948], [2.568, 7.232, 6.859], [11.746, 4.955, 1.063], [11.785, 3.612, 11.851]], "Se": [[11.347, 14.587, 3.826], [6.272, 11.878, 4.525], [2.713, 12.032, 2.531], [14.463, 6.175, 0.312], [6.099, 10.351, 1.06], [6.121, 7.461, 12.358], [10.542, 12.185, 11.27], [10.055, 11.187, 4.226], [4.975, 8.115, 4.17], [4.446, 5.495, 9.471], [6.124, 2.534, 4.852], [3.158, 1.074, 3.824], [13.398, 5.714, 11.372], [13.479, 13.829, 12.884], [2.943, 2.374, 7.651], [5.386, 4.373, 13.308], [9.029, 9.331, 13.265], [10.045, 2.92, 1.641], [1.414, 8.825, 5.16], [14.629, 1.053, 5.905], [6.67, 3.05, 8.594], [9.864, 5.405, 12.968], [2.871, 2.545, 11.313], [8.061, 5.511, 6.173], [9.646, 1.834, 6.09], [14.426, 10.916, 0.458], [10.255, 7.686, 9.874]], "Te": [[0.916, 7.868, 9.069], [7.275, 13.222, 13.078], [10.288, 12.543, 0.482], [7.784, 2.284, 12.134], [11.452, 4.932, 5.297], [2.12, 14.272, 10.836], [0.784, 5.01, 6.21], [12.844, 8.676, 3.26], [10.163, 3.496, 9.319], [2.261, 6.12, 12.79], [9.552, 12.696, 7.534], [11.775, 8.618, 0.669], [9.155, 6.816, 1.979], [3.167, 4.875, 2.413], [6.719, 5.574, 2.365], [4.823, 13.796, 7.191], [4.338, 9.786, 7.828], [14.047, 2.068, 10.461], [2.026, 1.726, 14.422], [4.621, 13.441, 13.769], [13.841, 11.873, 5.422], [7.265, 10.558, 9.996], [13.798, 12.809, 8.929], [2.558, 8.619, 1.344], [12.708, 2.653, 8.136], [8.711, 14.59, 9.394], [6.263, 7.779, 7.747], [3.048, 10.415, 12.885], [13.613, 9.717, 11.184], [2.44, 11.54, 10.378], [8.229, 9.309, 6.609], [12.794, 8.58, 6.673], [8.269, 14.204, 1.558], [5.888, 1.889, 1.485], [2.349, 12.616, 6.986], [13.298, 4.252, 3.363], [13.405, 2.99, 14.458], [10.114, 0.927, 12.737], [14.368, 14.486, 1.959]]}}, "structure_relaxed_by_dft": {"cubic_cell_side_angstrom": 14.943, "positions_angstrom": {"Sb": [[2.27, 4.284, 9.55], [7.42, 0.974, 7.034], [6.435, 13.375, 10.46], [6.818, 10.152, 12.812], [11.663, 11.127, 9.292], [1.221, 14.196, 4.608], [1.453, 2.271, 2.302], [7.545, 3.945, 0.212], [9.012, 13.721, 4.343], [4.206, 1.046, 9.742], [13.869, 6.331, 8.13], [1.374, 12.998, 0.377], [9.031, 5.686, 10.808], [9.334, 10.043, 0.996], [12.365, 14.538, 10.854], [0.947, 8.829, 13.977], [11.977, 7.605, 12.26], [3.52, 10.424, 5.066], [12.381, 12.401, 3.01], [12.756, 14.398, 6.547], [0.886, 6.807, 2.531], [10.58, 7.531, 5.047], [4.844, 1.733, 13.872], [6.987, 9.822, 3.601], [11.836, 1.083, 0.382], [8.85, 3.615, 4.585], [5.862, 4.358, 6.776], [3.987, 7.8, 11.076], [4.354, 6.475, 0.1], [12.56, 11.516, 13.385], [5.324, 13.042, 2.118], [2.555, 7.363, 6.838], [11.847, 4.922, 1.142], [12.127, 3.683, 11.96]], "Se": [[11.461, 14.718, 3.839], [6.214, 12.085, 4.609], [2.683, 12.267, 2.519], [14.489, 6.634, 0.347], [5.973, 10.754, 1.126], [6.276, 7.59, 12.348], [10.709, 12.294, 11.425], [10.047, 11.362, 4.072], [4.887, 8.366, 4.069], [4.493, 5.733, 9.458], [6.278, 2.496, 4.984], [3.043, 1.161, 3.962], [13.7, 5.836, 11.458], [13.75, 13.821, 12.971], [2.985, 2.424, 7.874], [5.503, 4.44, 13.523], [9.212, 9.289, 13.437], [10.285, 2.791, 1.619], [1.331, 8.977, 5.193], [14.724, 1.052, 5.951], [6.829, 2.889, 8.718], [10.172, 5.297, 13.081], [2.984, 2.738, 11.522], [8.283, 5.422, 6.394], [9.776, 1.752, 6.213], [14.582, 11.02, 0.469], [10.465, 7.74, 10.115]], "Te": [[0.981, 8.118, 9.079], [7.472, 13.424, 13.143], [10.332, 12.723, 0.445], [7.799, 2.295, 12.593], [11.652, 4.745, 5.41], [2.149, 14.42, 11.043], [0.8, 5.093, 6.377], [12.692, 8.741, 3.588], [10.384, 3.414, 9.458], [2.347, 6.328, 12.923], [9.654, 12.723, 7.68], [11.884, 8.775, 0.852], [9.23, 6.877, 2.168], [3.117, 4.868, 2.187], [6.768, 5.684, 2.582], [4.761, 14.002, 7.431], [4.424, 9.929, 7.765], [14.33, 1.906, 10.586], [2.12, 1.331, 14.674], [4.882, 13.637, 13.996], [13.947, 12.06, 5.456], [7.196, 10.726, 10.071], [13.904, 12.945, 8.999], [2.669, 8.783, 1.322], [12.958, 2.68, 8.34], [8.869, 14.708, 9.462], [6.425, 7.986, 7.53], [3.197, 10.614, 13.061], [13.766, 9.777, 11.352], [2.466, 11.7, 10.586], [8.369, 9.529, 6.376], [12.762, 8.613, 6.799], [8.29, 14.35, 1.576], [5.892, 2.007, 1.532], [2.304, 12.805, 7.1], [13.479, 4.324, 3.394], [13.676, 3.174, 14.613], [10.321, 1.072, 12.84], [14.499, 14.635, 1.981]]}}, "run_times": ["melt and quench on a learned NEP in LAMMPS, and an anneal on PET-MAD-S 1.6, 6 runs (100 atoms): 830 to 1,445 s each on 4 vCPUs (AMD EPYC, Intel Xeon).", "r²SCAN+rVV10 relaxation in VASP, 6 runs (100 atoms): 852 to 2,481 s each on 16 vCPUs (AMD EPYC, Intel Xeon).", "r²SCAN response to a field in VASP, with no result, 3 runs: 73 to 109 s each on 16 vCPUs (AMD EPYC, Intel Xeon).", "r²SCAN+rVV10 elastic constants in VASP, 6 runs (100 atoms): 946 to 1,851 s each on 16 vCPUs (AMD EPYC, Intel Xeon).", "HSE06 levels in VASP, 4 runs (100 atoms): 194 to 401 s each on 16 vCPUs (AMD EPYC, Intel Xeon).", "r²SCAN optical spectrum in VASP, 4 runs (100 atoms): 566 to 956 s each on 16 vCPUs (AMD EPYC).", "r²SCAN response to a field in VASP (100 atoms): 3,310 s on 16 vCPUs (AMD EPYC).", "r²SCAN+rVV10 force constants in VASP (100 atoms): 1,406 s on 16 vCPUs (AMD EPYC)."]}